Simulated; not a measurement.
{"formula": "Bi3NbO7", "space_group": "C222_1", "property": "quasiparticle band gap", "method": {"name": "G₀W₀ from r²SCAN, without phonons or spin–orbit coupling, but for the values that name the coupling", "program": "dft", "known_error": "In our tests on 47 oxides of early transition metals, G₀W₀ from r²SCAN was nearly always too wide: by 0.3 eV on average against ten band gaps, and by 1.2 against 37 edges of absorption. With Ti, V or Cr that is probably partly because our basis is incomplete."}, "notes": ["For the gap with spin–orbit coupling, each band edge is moved as the coupling moves it in r²SCAN.", "The DFT code gives the quasiparticle levels, and our own scripts extrapolate them in plane waves and k-points and interpolate them onto a denser mesh of k-points.", "Coordinates of k are in the reciprocal axes of the conventional cell."], "caution": "The crystal's structure or ground state is in some doubt; see the notes after the results.", "structure": {"cell": {"a": 7.881, "b": 10.914, "c": 7.612}, "sites": [["Bi", "4a", 0.049, 0, 0], ["Bi", "8c", 0.2381, 0.2564, 0.7586], ["Nb", "4a", 0.5067, 0, 0], ["O", "4b", 0, 0.1354, 0.25], ["O", "4b", 0, 0.5543, 0.25], ["O", "4b", 0, 0.8622, 0.25], ["O", "8c", 0.1601, 0.3701, 0.0537], ["O", "8c", 0.2039, 0.3849, 0.4616]], "relaxed_in": "r²SCAN", "starting_structure": "a calculated one from the Alexandria database"}, "values": {"band_gap_eV": 3.21, "gap_type": "indirect", "valence_top_at": "zone-boundary point k = (0.5, 0.5, 0)", "conduction_bottom_at": "zone-boundary point k = (0, 1, 0)", "least_direct_gap_eV": 3.28, "least_direct_gap_at": "zone-boundary point k = (0, 1, 0)", "numerical_error_eV": 0.07, "quasiparticle_weight_at_valence_top": 0.76, "quasiparticle_weight_at_conduction_bottom": 0.78, "gap_between_the_same_states_in_r²SCAN_eV": 2.34, "gap_between_the_same_states_with_bare_exchange_eV": 10.8, "band_gap_with_spin_orbit_eV": 3.06, "least_direct_gap_with_spin_orbit_eV": 3.14}, "ground_state": {"method": "r²SCAN", "program": "dft", "energy_above_hull_meV_per_atom": 17, "band_gap_eV": 2.34, "band_gap_with_spin_orbit_eV": 2.19, "magnetic_order": "none"}, "notes_on_the_results": {"notes": ["On 27 k-points, with the screening and the empty bands cut off at 100 eV, G₀W₀'s gap is an unconverged 2.96 eV. Extrapolating the mesh, from 8 and 27 points, changes that by +0.01 eV. Extrapolating the basis, by runs with harder PAW files and cutoffs of up to 260 eV on a coarser mesh, and by a remainder that is fitted to higher cutoffs in small cells, changes it by +0.24 eV. An edge lies between the mesh's points, where the correction is interpolated. The numerical error is about ±0.07 eV, mostly from the basis.", "The remaining notes are on the crystal's structure and ground state.", "The crystal lies 17 meV per atom above another structure of this formula, one built by analogy with a form of Sm₃NbO₇, in space group P-1."]}, "run_times": {"this_property": ["G₀W₀@r²SCAN quasiparticle energies with their ground state, 4 runs (22 atoms): from 32 s (2 k-points, 843 bands, 100 eV screening cutoff) to 3.1 min (2 k-points, 1,699 bands, 165 eV screening cutoff) on 4 vCPUs (Intel Xeon), summing to 7.0 min.", "G₀W₀@r²SCAN quasiparticle energies with their ground state, 2 runs (22 atoms): 60 s (2 k-points, 3,240 bands, 260 eV screening cutoff) and 1.8 min (3×3×3 k-mesh, 843 bands, 100 eV screening cutoff) on 16 vCPUs.", "r²SCAN single point with band energies, 2 runs (22 atoms, 36 k-points): 33 s (bands at 1 k-point) and 46 s (bands at 9 k-points) on 4 vCPUs (Intel Xeon).", "r²SCAN+SOC single point with band energies (22 atoms, 36 k-points, with a search for the band edges over many further k-points): 18 s on 16 vCPUs (AMD EPYC).", "Together these used 82 vCPU-minutes."]}}